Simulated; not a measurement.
{"formula": "PbCr3(BO3)4", "space_group": "R32", "property": "electric field gradients and quadrupole couplings", "method": {"name": "r²SCAN+U (U = 1 eV on Cr)", "program": "dft", "known_error": "In our tests on 74 crystals, none a known magnet or with a U, 83 quadrupole couplings lay typically 10% from the measured ones, but small ones can be far off, and in four salts with nearly degenerate d orbitals Fe's Mössbauer splittings were mostly 1.6 to 3 times too large."}, "notes": ["The gradients are for atoms at rest. Vzz is the tensor's principal value of largest size. A coupling is the size of eQVzz/h, for the isotope's tabulated quadrupole moment Q (Stone, IAEA, INDC(NDS)-0833, 2021). A site's number counts its element's sites in the structure's order.", "Spin–orbit coupling is left out, which can move the gradients at and beside Pb. In our tests it moved some heavy elements' by next to nothing, and Bi's in Bi₂Se₃ by over half.", "We haven't compared a gradient at Pb with measurement, so the known error doesn't cover it.", "The gradients are those of the magnetic state, whose order, uneven filling of the orbitals or slight distortion can give a site a gradient or an asymmetry that the structure's symmetry forbids. Where it makes a site's atoms differ, the largest is given. An NQR line leaves out the hyperfine field of that order, which would split it.", "The remaining notes are on the crystal's structure and ground state.", "r²SCAN+U can choose the wrong magnetic order, or give one to a crystal that really has none."], "caution": "Some of these results are doubtful; see the notes after them.", "structure": {"cell": {"a": 9.535, "c": 7.509}, "sites": [["Pb", "3a", 0, 0, 0], ["Cr", "9d", 0.5563, 0, 0], ["B", "3b", 0, 0, 0.5], ["B", "9e", 0.4429, 0, 0.5], ["O", "9e", 0.5877, 0, 0.5], ["O", "9e", 0.8551, 0, 0.5], ["O", "18f", 0.0314, 0.2214, 0.1879]], "relaxed_in": "r²SCAN+U (U = 1 eV on Cr)", "starting_structure": "a calculated one from the Alexandria database"}, "values": {"sites": {"Pb": {"Vzz_1e21_V_per_m2": -6.7, "asymmetry": 0.0}, "Cr": {"Vzz_1e21_V_per_m2": 1.24, "asymmetry": 0.15, "isotope": "53Cr", "quadrupole_coupling_size_MHz": 4.5, "highest_NQR_line_MHz": 2.26}, "B1": {"Vzz_1e21_V_per_m2": 2.81, "asymmetry": 0.0, "Vzz_axis": "along c", "isotope": "11B", "quadrupole_coupling_size_MHz": 2.76, "highest_NQR_line_MHz": 1.38}, "B2": {"Vzz_1e21_V_per_m2": 2.69, "asymmetry": 0.04, "Vzz_axis": "at 88° to its shortest bond (to O)", "isotope": "11B", "quadrupole_coupling_size_MHz": 2.64, "highest_NQR_line_MHz": 1.32}, "O1": {"Vzz_1e21_V_per_m2": -6.9, "asymmetry": 0.69, "isotope": "17O", "quadrupole_coupling_size_MHz": 4.27, "highest_NQR_line_MHz": 1.19}, "O2": {"Vzz_1e21_V_per_m2": -8.81, "asymmetry": 0.5, "isotope": "17O", "quadrupole_coupling_size_MHz": 5.45, "highest_NQR_line_MHz": 1.57}, "O3": {"Vzz_1e21_V_per_m2": -7.11, "asymmetry": 0.54, "isotope": "17O", "quadrupole_coupling_size_MHz": 4.4, "highest_NQR_line_MHz": 1.26}}}, "ground_state": {"method": "r²SCAN+U", "program": "dft", "energy_above_hull_meV_per_atom": 40, "magnetic_order": "ferromagnetic"}, "notes_on_the_results": {"notes": ["By Löwdin's projections, B1's p orbital along the axis of Vzz holds 0.49 electrons, and the two across it 0.63 each on average; B2's p orbital along the axis of Vzz holds 0.51 electrons, and the two across it 0.64 each on average. These counts move charge from anions to cations, so they compare only between sites with like neighbours, and to about 0.03 electron. In our tests an imbalance of under 0.2 electron followed the gradient poorly.", "At Pb, Cr, O1, O2 and O3, a coarser mesh of k-points may change the gradient by up to a quarter, or by 0.04 × 10²¹ V/m² where it is small.", "The remaining notes are on the crystal's structure and ground state.", "The electrons with a U may settle in several states, and this is the lowest that a search found in this cell.", "The crystal comes out as a metal with its U, which suits insulators: a U favours moments, and an order of charges or orbitals that would open a gap can be missed."]}, "run_times": {"this_property": ["r²SCAN+U single point with electric field gradients, 2 runs (20 atoms, spin-polarised): 39 s (8×8×8 k-mesh) and 1.7 min (11×11×11 k-mesh) on 16 vCPUs (Intel Xeon).", "r²SCAN+U single point (20 atoms, 8×8×8 k-mesh, spin-polarised): 68 s on 16 vCPUs (Intel Xeon).", "Together these used 55 vCPU-minutes."]}}